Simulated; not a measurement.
{"formula": "Sr3Al3TaSi2O14", "space_group": "P321", "property": "shifts of the vibrations at Γ with pressure", "method": {"name": "harmonic modes at Γ, from force constants by perturbation theory in r²SCAN, in cells with 2% less and more volume, with the shape and atoms relaxed", "program": "The DFT code, with our own scripts for the modes and their slopes", "known_error": "In our tests on 14 insulators without moments, half of 62 measured slopes, all under 10 cm⁻¹ per GPa, were met within 0.4, and nine in ten within 1.1."}, "notes": ["A Grüneisen parameter is −d ln ν/d ln V, and a slope is that times the frequency over the bulk modulus, both at zero pressure and 0 K.", "In our tests, two codes' Grüneisen parameters differed by up to 0.15 for lines above 170 cm⁻¹, and mostly by up to 0.4 for those from 90 to 150, and none under 90 was compared. For a line near 90 cm⁻¹ that pressure softens fast, they were −5.9 and −4.4.", "Polar modes are taken at their transverse frequencies.", "The values leave out spin–orbit coupling.", "The remaining notes are on the crystal's structure and ground state.", "In a wide-gap oxide of Ti, V, Nb, Ta, Mo or W, the gap in r²SCAN is typically 0 to 15% below the measured edge of absorption, by our tests."], "values": {"highest_mode_slope_cm-1_per_GPa": 4.3, "highest_mode_gruneisen_parameter": 0.47, "least_gruneisen_parameter_of_modes_from_50_cm-1": -0.67, "modes": [{"frequency_cm-1": 75, "symmetry": "A2", "allowed_in": "infrared", "gruneisen_parameter": 3.1, "slope_cm-1_per_GPa": 2.2, "kinetic_energy_and_motion": "O 75%, Sr 17%"}, {"frequency_cm-1": 104, "symmetry": "A2", "allowed_in": "infrared", "gruneisen_parameter": -0.5, "slope_cm-1_per_GPa": -0.4, "kinetic_energy_and_motion": "Ta 35%, Sr 32%, O 30%"}, {"frequency_cm-1": 104, "symmetry": "E", "allowed_in": "Raman and infrared", "gruneisen_parameter": 1.9, "slope_cm-1_per_GPa": 1.9, "kinetic_energy_and_motion": "Sr 75%, Ta 19%"}, {"frequency_cm-1": 123, "symmetry": "E", "allowed_in": "Raman and infrared", "gruneisen_parameter": 2.1, "slope_cm-1_per_GPa": 2.4, "kinetic_energy_and_motion": "Sr 96%"}, {"frequency_cm-1": 133, "symmetry": "A1", "allowed_in": "Raman", "gruneisen_parameter": 1.5, "slope_cm-1_per_GPa": 1.9, "kinetic_energy_and_motion": "Sr 92%"}, {"frequency_cm-1": 143, "symmetry": "E", "allowed_in": "Raman and infrared", "gruneisen_parameter": 0.5, "slope_cm-1_per_GPa": 0.6, "kinetic_energy_and_motion": "O 47%, Sr 25%, Al 16%"}, {"frequency_cm-1": 154, "symmetry": "A2", "allowed_in": "infrared", "gruneisen_parameter": 1.6, "slope_cm-1_per_GPa": 2.3, "kinetic_energy_and_motion": "Sr 86%"}, {"frequency_cm-1": 165, "symmetry": "E", "allowed_in": "Raman and infrared", "gruneisen_parameter": 0.2, "slope_cm-1_per_GPa": 0.3, "kinetic_energy_and_motion": "Sr 36%, O 27%, Ta 17%"}, {"frequency_cm-1": 175, "symmetry": "E", "allowed_in": "Raman and infrared", "gruneisen_parameter": 0.91, "slope_cm-1_per_GPa": 1.5, "kinetic_energy_and_motion": "O 55%"}, {"frequency_cm-1": 184, "symmetry": "A2", "allowed_in": "infrared", "gruneisen_parameter": -0.67, "slope_cm-1_per_GPa": -1.1, "kinetic_energy_and_motion": "O 70%, Ta 16%"}, {"frequency_cm-1": 203, "symmetry": "E", "allowed_in": "Raman and infrared", "gruneisen_parameter": 1.98, "slope_cm-1_per_GPa": 3.7, "kinetic_energy_and_motion": "O 71%"}, {"frequency_cm-1": 218, "symmetry": "E", "allowed_in": "Raman and infrared", "gruneisen_parameter": 1.14, "slope_cm-1_per_GPa": 2.3, "kinetic_energy_and_motion": "O 80%"}, {"frequency_cm-1": 223, "symmetry": "A1", "allowed_in": "Raman", "gruneisen_parameter": 1.04, "slope_cm-1_per_GPa": 2.1, "kinetic_energy_and_motion": "O 68%, Si 29%"}, {"frequency_cm-1": 235, "symmetry": "A1", "allowed_in": "Raman", "gruneisen_parameter": 1.94, "slope_cm-1_per_GPa": 4.2, "kinetic_energy_and_motion": "O 73%"}, {"frequency_cm-1": 263, "symmetry": "A2", "allowed_in": "infrared", "gruneisen_parameter": 1.97, "slope_cm-1_per_GPa": 4.8, "kinetic_energy_and_motion": "O 58%, Sr 18%"}, {"frequency_cm-1": 270, "symmetry": "A1", "allowed_in": "Raman", "gruneisen_parameter": -0.57, "slope_cm-1_per_GPa": -1.4, "kinetic_energy_and_motion": "O 93%"}, {"frequency_cm-1": 296, "symmetry": "E", "allowed_in": "Raman and infrared", "gruneisen_parameter": 0.6, "slope_cm-1_per_GPa": 1.6, "kinetic_energy_and_motion": "O 74%, Al 18%"}, {"frequency_cm-1": 313, "symmetry": "E", "allowed_in": "Raman and infrared", "gruneisen_parameter": 0.24, "slope_cm-1_per_GPa": 0.7, "kinetic_energy_and_motion": "O 90%"}, {"frequency_cm-1": 325, "symmetry": "E", "allowed_in": "Raman and infrared", "gruneisen_parameter": 0.3, "slope_cm-1_per_GPa": 0.9, "kinetic_energy_and_motion": "O 63%, Al 34%"}, {"frequency_cm-1": 331, "symmetry": "A2", "allowed_in": "infrared", "gruneisen_parameter": 0.91, "slope_cm-1_per_GPa": 2.8, "kinetic_energy_and_motion": "O 55%, Al 34%"}, {"frequency_cm-1": 354, "symmetry": "E", "allowed_in": "Raman and infrared", "gruneisen_parameter": 0.6, "slope_cm-1_per_GPa": 1.9, "kinetic_energy_and_motion": "O 65%, Al 32%"}, {"frequency_cm-1": 378, "symmetry": "E", "allowed_in": "Raman and infrared", "gruneisen_parameter": 0.47, "slope_cm-1_per_GPa": 1.7, "kinetic_energy_and_motion": "O 77%, Al 18%"}, {"frequency_cm-1": 385, "symmetry": "A2", "allowed_in": "infrared", "gruneisen_parameter": 0.14, "slope_cm-1_per_GPa": 0.5, "kinetic_energy_and_motion": "Al 56%, O 25%"}, {"frequency_cm-1": 441, "symmetry": "E", "allowed_in": "Raman and infrared", "gruneisen_parameter": 1.07, "slope_cm-1_per_GPa": 4.4, "kinetic_energy_and_motion": "O 93%"}, {"frequency_cm-1": 461, "symmetry": "E", "allowed_in": "Raman and infrared", "gruneisen_parameter": 0.6, "slope_cm-1_per_GPa": 2.6, "kinetic_energy_and_motion": "O 81%"}, {"frequency_cm-1": 461, "symmetry": "A1", "allowed_in": "Raman", "gruneisen_parameter": 0.26, "slope_cm-1_per_GPa": 1.1, "kinetic_energy_and_motion": "O 50%, Al 44%"}, {"frequency_cm-1": 487, "symmetry": "E", "allowed_in": "Raman and infrared", "gruneisen_parameter": 0.77, "slope_cm-1_per_GPa": 3.5, "kinetic_energy_and_motion": "O 85%"}, {"frequency_cm-1": 544, "symmetry": "A2", "allowed_in": "infrared", "gruneisen_parameter": 0.83, "slope_cm-1_per_GPa": 4.2, "kinetic_energy_and_motion": "O 80%"}, {"frequency_cm-1": 557, "symmetry": "A1", "allowed_in": "Raman", "gruneisen_parameter": 1.46, "slope_cm-1_per_GPa": 7.5, "kinetic_energy_and_motion": "O 97%"}, {"frequency_cm-1": 574, "symmetry": "E", "allowed_in": "Raman and infrared", "gruneisen_parameter": 0.91, "slope_cm-1_per_GPa": 4.8, "kinetic_energy_and_motion": "O 72%, Al 21%"}, {"frequency_cm-1": 612, "symmetry": "E", "allowed_in": "Raman and infrared", "gruneisen_parameter": 0.73, "slope_cm-1_per_GPa": 4.1, "kinetic_energy_and_motion": "O 54%, Al 23%, Si 22%"}, {"frequency_cm-1": 626, "symmetry": "A1", "allowed_in": "Raman", "gruneisen_parameter": 0.65, "slope_cm-1_per_GPa": 3.8, "kinetic_energy_and_motion": "O 71%, Si 15%"}, {"frequency_cm-1": 646, "symmetry": "A2", "allowed_in": "infrared", "gruneisen_parameter": 0.64, "slope_cm-1_per_GPa": 3.8, "kinetic_energy_and_motion": "O 71%, Al 17%"}, {"frequency_cm-1": 668, "symmetry": "E", "allowed_in": "Raman and infrared", "gruneisen_parameter": 0.64, "slope_cm-1_per_GPa": 4.0, "kinetic_energy_and_motion": "O 47%, Al 32%, Si 20%"}, {"frequency_cm-1": 720, "symmetry": "E", "allowed_in": "Raman and infrared", "gruneisen_parameter": 0.65, "slope_cm-1_per_GPa": 4.3, "kinetic_energy_and_motion": "O 82%, Al 18%"}, {"frequency_cm-1": 731, "symmetry": "A2", "allowed_in": "infrared", "gruneisen_parameter": 1.06, "slope_cm-1_per_GPa": 7.2, "kinetic_energy_and_motion": "O 54%, Al 46%"}, {"frequency_cm-1": 782, "symmetry": "E", "allowed_in": "Raman and infrared", "gruneisen_parameter": 0.97, "slope_cm-1_per_GPa": 7.1, "kinetic_energy_and_motion": "O 67%, Al 33%"}, {"frequency_cm-1": 849, "symmetry": "A1", "allowed_in": "Raman", "gruneisen_parameter": 0.42, "slope_cm-1_per_GPa": 3.3, "kinetic_energy_and_motion": "O 95%"}, {"frequency_cm-1": 905, "symmetry": "E", "allowed_in": "Raman and infrared", "gruneisen_parameter": 0.58, "slope_cm-1_per_GPa": 4.9, "kinetic_energy_and_motion": "O 67%, Si 32%; stretches Si–O"}, {"frequency_cm-1": 927, "symmetry": "A1", "allowed_in": "Raman", "gruneisen_parameter": 0.42, "slope_cm-1_per_GPa": 3.6, "kinetic_energy_and_motion": "O 89%; stretches Si–O"}, {"frequency_cm-1": 929, "symmetry": "A2", "allowed_in": "infrared", "gruneisen_parameter": 0.45, "slope_cm-1_per_GPa": 3.8, "kinetic_energy_and_motion": "O 89%; stretches Si–O"}, {"frequency_cm-1": 956, "symmetry": "E", "allowed_in": "Raman and infrared", "gruneisen_parameter": 0.45, "slope_cm-1_per_GPa": 4.0, "kinetic_energy_and_motion": "O 68%, Si 32%; stretches Si–O"}, {"frequency_cm-1": 994, "symmetry": "A2", "allowed_in": "infrared", "gruneisen_parameter": 0.47, "slope_cm-1_per_GPa": 4.3, "kinetic_energy_and_motion": "O 58%, Si 41%; stretches Si–O"}, {"frequency_cm-1": 1001, "symmetry": "A1", "allowed_in": "Raman", "gruneisen_parameter": 0.47, "slope_cm-1_per_GPa": 4.3, "kinetic_energy_and_motion": "O 60%, Si 39%; stretches Si–O"}], "bulk_modulus_GPa": 108, "percent_change_of_axes_for_1_percent_of_volume": {"a": 0.39, "c": 0.23}}, "structure": {"cell": {"a": 8.234, "c": 5.006}, "sites": [["Sr", "3e", 0.4263, 0, 0], ["Al", "3f", 0.742, 0, 0.5], ["Ta", "1a", 0, 0, 0], ["Si", "2d", "1/3", "2/3", 0.4711], ["O", "2d", "1/3", "2/3", 0.79], ["O", "6g", 0.1032, 0.2231, 0.7638], ["O", "6g", 0.1651, 0.694, 0.3415]], "relaxed_in": "r²SCAN", "starting_structure": "a calculated one from the Materials Cloud three-dimensional crystals database, as copied in the data set Massive Atomic Diversity"}, "ground_state": {"method": "r²SCAN", "program": "dft", "energy_above_hull_meV_per_atom": 0, "magnetic_order": "none"}, "notes_on_the_results": {"notes": ["A separate calculation of its harmonic spectrum, by frozen waves, found no imaginary mode at its own wavevectors."]}, "run_times": {"this_property": ["r²SCAN relaxation in a fixed cell, 5 runs (23 atoms, 180 k-points): from 15 s (1 step) to 26 s (5 steps) on 16 vCPUs (AMD EPYC), summing to 1.7 min.", "r²SCAN DFPT Γ-point phonons with their ground state, 3 runs (23 atoms, 36 k-points): 37 to 43 s each on 16 vCPUs (AMD EPYC), summing to 2.0 min.", "Together these used 60 vCPU-minutes."]}}